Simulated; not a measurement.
{"formula": "La3NiIn", "space_group": "C2/m", "property": "relaxed structure and formation energy", "method": {"name": "r²SCAN", "program": "dft", "known_error": "On alloys and other crystals with few anions or none in our tests, it missed measured formation enthalpies by 0.05 eV per atom and volumes by 1.5% on average. Its competing phases and elements may have used any of our builds. Put on one zero, their energies agreed within 0.13 meV per atom in nine of ten, but about one magnetic run in fifty ended in another state."}, "notes": ["A learned potential took the relaxation's first steps, and DFT finished it. No distortion of lower symmetry was looked for, except any that an order of spins or orbitals brings, so the crystal may be unstable against one.", "The hull is built from a list of measured and predicted phases of these elements, in the same method. Most of those were relaxed by a learned potential and then loosely by DFT, which in a few left the potential's cell as it was.", "In our tests the cohesive energies of 22 transition metals missed by 0.4 eV per atom on average, and a compound carries its elements' errors in proportion.", "The states at the Fermi level are averaged over about 0.1 eV.", "A label such as La1 counts that element's sites, in the structure's order.", "The formation energy is relative to double hcp La, ferromagnetic fcc Ni and tetragonal In.", "Our list of phases has no other structure of this formula, so none was compared."], "values": {"formation_energy_eV_per_atom": -0.377, "energy_above_hull_meV_per_atom": 41, "cohesive_energy_eV_per_atom": 4.15, "band_gap_eV": 0.0, "states_at_fermi_level_per_eV_per_atom": 0.74, "unenhanced_sommerfeld_coefficient_mJ_per_K2_per_mol_of_atoms": 1.75, "density_g_per_cm3": 6.66, "volume_Å3_per_atom": 29.41, "magnetic_order": "none", "dimensions_of_bonding": 3, "is_polar": false, "nearest_neighbours_Å": {"La–Ni": 2.68, "In–In": 2.92, "La–In": 3.26}, "neighbours": {"La1": "3 Ni (2 at 2.68 and 1 at 3.04 Å, the nearest two 155° apart), 1 In at 3.43 Å and 8 La at 3.70 to 3.95 Å", "La2": "5 In (2 at 3.48, 2 at 3.54 and 1 at 3.97 Å), 1 Ni at 3.51 Å and 8 La at 3.61 to 4.02 Å", "La3": "2 Ni at 2.84 and 2.91 Å (56° apart), 3 In (2 at 3.26 and 1 at 3.54 Å) and 6 La at 3.61 to 4.02 Å", "Ni": "6 La (5 at 2.68 to 3.04 and 1 at 3.51 Å) and 1 Ni at 2.71 Å", "In": "1 In at 2.92 Å and 9 La (8 at 3.26 to 3.54 and 1 at 3.97 Å)"}, "lowest_mixture_of_other_formulas": [{"formula": "La12Ni6In", "space_group": "Im-3", "share_of_atoms": 0.412, "formation_energy_eV_per_atom": -0.293, "structure_is_by_analogy": true}, {"formula": "La8NiIn3", "space_group": "P6_3mc", "share_of_atoms": 0.337, "formation_energy_eV_per_atom": -0.447, "structure_is_by_analogy": true}, {"formula": "La11Ni4In9", "space_group": "Cmmm", "share_of_atoms": 0.251, "formation_energy_eV_per_atom": -0.584, "structure_is_from": "the Materials Project"}], "energy_above_that_mixture_meV_per_atom": 41}, "structure": {"cell": {"a": 12.179, "b": 5.243, "c": 10.394, "beta": 117.59}, "sites": [["La", "4i", 0.1234, 0, 0.4424], ["La", "4i", 0.3558, 0, 0.8301], ["La", "4i", 0.3729, 0, 0.2257], ["Ni", "4i", 0.3965, 0, 0.5173], ["In", "4i", 0.0746, 0, 0.9235]], "relaxed_in": "r²SCAN", "before_relaxation": {"source": "a calculated one from the Alexandria database", "space_group": "C2/m", "cell": {"a": 12.051, "b": 5.344, "c": 10.254, "beta": 116.33}, "sites": [["La", "4i", 0.1236, 0, 0.4399], ["La", "4i", 0.356, 0, 0.8334], ["La", "4i", 0.3718, 0, 0.2264], ["Ni", "4i", 0.3974, 0, 0.522], ["In", "4i", 0.0785, 0, 0.9239]]}}, "notes_on_the_results": {"notes": ["No lower state came from starting with parallel or opposed spins."]}, "run_times": {"relaxation_and_ground_state": ["The learned potential PET-OMat, first guess at the structure, which DFT may not use (10 atoms): 10 s on 4 vCPUs (Intel Xeon).", "r²SCAN single point, 3 runs (10 atoms): from 16 s (120 k-points, light settings) to 55 s (30 k-points, spin-polarised) on 4 vCPUs (AMD EPYC), summing to 91 s.", "r²SCAN single point, 9 runs: from 11 s (10 atoms, 120 k-points, spin-polarised, light settings) to 40 s (20 atoms, 60 k-points, spin-polarised, light settings) on 16 vCPUs (AMD EPYC), summing to 3.3 min.", "r²SCAN relaxation (10 atoms, 144 k-points, 9 steps): 34 s on 16 vCPUs (AMD EPYC).", "r²SCAN single point with band energies (10 atoms, 192 k-points, bands at 242 k-points): 28 s on 16 vCPUs (AMD EPYC).", "Together these used 76 vCPU-minutes."]}}